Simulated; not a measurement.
{"formula": "NaSeO2Br", "space_group": "P2_1/m", "property": "spin–orbit splittings at the band edges", "method": {"name": "r²SCAN with spin–orbit coupling", "program": "dft", "known_error": "In our tests on 11 semiconductors with no atom heavier than tellurium, r²SCAN's split-off energies were typically 5% under the measured ones (in Carrier and Wei, arXiv:cond-mat/0403409), while its gaps are usually too narrow, and its spin splittings have had only one test against measurement (Sakano et al., arXiv:1205.3005)."}, "notes": ["The bands, and so the gap, were made self-consistent with spin–orbit coupling, with no atom moved.", "The crystal has an inversion, which with time reversal keeps every level twofold, so no band's spins are split.", "Coordinates of k are in the reciprocal axes of the conventional cell.", "The remaining notes are on the crystal's structure and ground state.", "The gap in r²SCAN is typically 20 to 30% too narrow, by our tests."], "structure": {"cell": {"a": 6.345, "b": 4.009, "c": 7.371, "beta": 103.49}, "sites": [["Na", "2e", 0.2154, 0.25, 0.457], ["Se", "2e", 0.1266, 0.25, 0.8972], ["Br", "2e", 0.5621, 0.25, 0.2683], ["O", "2e", 0.9317, 0.25, 0.0471], ["O", "2e", 0.9717, 0.25, 0.6863]], "relaxed_in": "r²SCAN", "starting_structure": "a calculated one from the Alexandria database"}, "values": {"r²SCAN_gap_without_the_coupling_eV": 1.94, "r²SCAN_gap_with_the_coupling_eV": 1.87, "valence_top_at": "Γ", "conduction_bottom_at": "near k = (0.5, 0.36, −0.5)", "valence_spin_splitting_meV": 0, "valence_spin_splitting_coefficient_α_eV_Å": 0, "conduction_spin_splitting_meV": 0, "conduction_spin_splitting_coefficient_α_eV_Å": 0}, "ground_state": {"method": "r²SCAN", "program": "dft", "energy_above_hull_meV_per_atom": 53, "magnetic_order": "none"}, "notes_on_the_results": {"notes": ["Without the coupling, neither edge is a threefold level that lies clear of the other bands, so no split-off energy is given."]}, "run_times": {"this_property": ["r²SCAN+SOC single point with band energies (10 atoms, 48 k-points, with a search for the band edges over many further k-points): 9 s on 16 vCPUs (Intel Xeon)."]}}